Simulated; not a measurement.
{"formula": "UHIBr", "space_group": "R3m", "property": "band gap", "method": {"name": "HSE06, without phonons or spin–orbit coupling", "program": "dft", "known_error": "We have no test on such magnets, and in our tests on four magnetic dioxides of actinides HSE06 missed the measured gap by 0.3 eV on average."}, "notes": ["Whether the gap is direct is judged in the zone of the magnetic cell, which is 4 times as large as the crystal's primitive cell and folds its bands.", "Spin–orbit coupling, which is left out, splits a partly filled f shell, and may change this gap markedly.", "The remaining notes are on the crystal's structure and ground state.", "A partly filled 5f shell has several states in r²SCAN, and a calculation can end in one that is up to 0.1 eV per atom above the lowest, with another gap and another ranking of the magnetic orders.", "The ground state's moments on uranium are the spins alone, without the orbital moments that spin–orbit coupling brings. The real moments on uranium, and their order, may be quite different, or they may vanish.", "r²SCAN puts the filled 5f levels of uranium too high and the empty ones too low, so the real gap may be much wider than r²SCAN's, as it was by 1.5 to 2 eV in our tests of three dioxides.", "r²SCAN+rVV10 can choose the wrong magnetic order, or give one to a crystal that really has none."], "structure": {"cell": {"a": 4.034, "c": 22.236}, "sites": [["U", "3a", 0, 0, 0], ["H", "3a", 0, 0, 0.3317], ["I", "3a", 0, 0, 0.5678], ["Br", "3a", 0, 0, 0.7537]], "relaxed_in": "r²SCAN+rVV10", "starting_structure": "a calculated one from the Alexandria database"}, "values": {"band_gap_eV": 2.17, "gap_type": "indirect, but nearly direct", "least_direct_gap_eV": 2.18, "band_gap_with_spin_orbit_eV": null}, "ground_state": {"method": "r²SCAN+rVV10", "program": "dft", "energy_above_hull_meV_per_atom": 1, "band_gap_eV": 0.97, "band_gap_with_spin_orbit_eV": 0.86, "magnetic_order": "antiferromagnetic"}, "notes_on_the_results": {"notes": ["HSE06 with spin–orbit coupling isn't set up here for magnets. The change that the coupling makes in r²SCAN+rVV10 would leave a gap of 2.06 eV, but what it does to this partly filled shell there needn't hold in HSE06."]}, "run_times": {"this_property": ["HSE06 single point with band energies, 2 runs (16 atoms, 20 k-points, bands at 6 k-points, spin-polarised): 52 to 56 min each on 16 vCPUs (Intel Xeon).", "PBEsol+U single point, 2 runs (16 atoms, 6 k-points, spin-polarised): 45 s to 5.2 min each on 4 vCPUs (Intel Xeon).", "PBEsol+U search for the lowest filling of the orbitals (16 atoms, 6 k-points, spin-polarised, light settings): 3.6 min on 4 vCPUs (Intel Xeon).", "Together these used 29 vCPU-hours."]}}